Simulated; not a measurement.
{"formula": "Ag5Au3S4", "space_group": "P1", "property": "relaxed structure and formation energy", "method": {"name": "r²SCAN", "program": "dft", "known_error": "On compounds other than oxides and halides in our tests, it missed measured formation enthalpies by 0.06 eV per atom and volumes by 1.6% on average. Its competing phases and elements may have used any of our builds. Put on one zero, their energies agreed within 0.13 meV per atom in nine of ten, but about one magnetic run in fifty ended in another state."}, "notes": ["DFT took every step of the relaxation. No distortion of lower symmetry was looked for, except any that an order of spins or orbitals brings, so the crystal may be unstable against one.", "The values with spin–orbit coupling rest on a further run, with no atom moved. All the others leave it out.", "The hull is built from a list of measured and predicted phases of these elements, in the same method. Most of those were relaxed by a learned potential and then loosely by DFT, which in a few left the potential's cell as it was.", "In our tests the cohesive energies of 22 transition metals missed by 0.4 eV per atom on average, and a compound carries its elements' errors in proportion.", "A label such as Ag1 counts that element's sites, in the structure's order.", "The formation energy is relative to fcc Ag, fcc Au and orthorhombic S₈.", "r²SCAN puts Cu's and Ag's filled d levels too high, so such a compound's gap is typically 0.6 to 1.1 eV too narrow, and can close."], "caution": "Some of these results are doubtful; see the notes after them.", "values": {"formation_energy_eV_per_atom": -0.114, "energy_above_hull_meV_per_atom": 28, "cohesive_energy_eV_per_atom": 3.15, "band_gap_eV": 0.84, "gap_is_direct": false, "least_direct_gap_eV": 1.23, "density_g_per_cm3": 8.3, "volume_Å3_per_atom": 20.98, "magnetic_order": "none", "formation_energy_with_spin_orbit_eV_per_atom": -0.106, "band_gap_with_spin_orbit_eV": 0.81, "least_direct_gap_with_spin_orbit_eV": 1.16, "dimensions_of_bonding": 3, "is_polar": true, "nearest_neighbours_Å": {"Au–S": 2.32, "Ag–S": 2.52}, "neighbours": {"Ag1": "4 S (3 at 2.56 to 2.94 and 1 at 3.33 Å), 2 Au at 2.89 and 2.96 Å and 4 Ag at 2.90 to 3.07 Å", "Ag2": "4 S at 2.52 to 2.81 Å and 2 Au at 2.95 and 3.11 Å [AgS₄, with angles of 84 to 132°]", "Ag3": "4 S at 2.54 to 2.89 Å, 3 Au (1 at 2.95, 1 at 2.99 and 1 at 3.23 Å) and 1 Ag at 2.95 Å", "Ag4": "4 S (2 at 2.55 to 2.59 and 2 at 3.04 to 3.13 Å), 2 Au at 2.88 and 2.90 Å and 5 Ag at 2.90 to 3.19 Å", "Ag5": "3 S (1 at 2.58, 1 at 2.64 and 1 at 2.75 Å), 2 Au at 2.89 and 3.04 Å and 4 Ag at 3.03 to 3.19 Å", "Au1": "2 S at 2.34 and 2.35 Å (174° apart) and 6 Ag at 2.88 to 3.23 Å", "Au2": "2 S at 2.32 Å (175° apart) and 3 Ag (2 at 2.89 and 1 at 2.95 Å)", "Au3": "2 S at 2.33 Å (175° apart) and 2 Ag at 2.95 and 3.11 Å", "S1": "1 Au at 2.34 Å and 7 Ag at 2.54 to 3.33 Å", "S2": "1 Au at 2.32 Å and 5 Ag at 2.54 to 2.75 Å", "S3": "2 Au at 2.32 and 2.33 Å and 3 Ag (1 at 2.52, 1 at 2.59 and 1 at 2.80 Å)", "S4": "2 Au at 2.33 and 2.35 Å and 4 Ag at 2.55 to 2.89 Å"}, "shortest_distances_of_other_pairs_Å": {"Au–Au": 3.23}, "lowest_mixture_of_other_formulas": [{"formula": "AgAuS", "space_group": "Cmce", "share_of_atoms": 0.75, "formation_energy_eV_per_atom": -0.148, "structure_is_from": "our own calculations"}, {"formula": "Ag2S", "space_group": "Cmcm", "share_of_atoms": 0.25, "formation_energy_eV_per_atom": -0.125, "structure_is_from": "the Materials Project"}], "energy_above_that_mixture_meV_per_atom": 28}, "structure": {"cell": {"a": 4.853, "b": 5.395, "c": 10.101, "alpha": 93.04, "beta": 107.06, "gamma": 93.33}, "sites": [["Ag", "1a", 0, 0, 0], ["Ag", "1a", 0.1935, 0.257, 0.6865], ["Ag", "1a", 0.4726, 0.3396, 0.3743], ["Ag", "1a", 0.6096, -0.0032, 0.1691], ["Ag", "1a", 0.731, 0.4851, 0.0319], ["Au", "1a", 0.163, 0.7879, 0.2746], ["Au", "1a", 0.5572, 0.7282, 0.7748], ["Au", "1a", 0.8606, 0.765, 0.5306], ["S", "1a", 0.2845, 0.4856, 0.1308], ["S", "1a", 0.4328, 0.046, 0.9049], ["S", "1a", 0.7073, 0.4352, 0.639], ["S", "1a", 0.989, 0.0786, 0.4055]], "relaxed_in": "r²SCAN", "before_relaxation": {"source": "a calculated one from the Alexandria database", "space_group": "P1", "cell": {"a": 4.747, "b": 5.712, "c": 10.14, "alpha": 91.8, "beta": 96.56, "gamma": 93.41}, "sites": [["Ag", "1a", 0, 0, 0], ["Ag", "1a", 0.0135, 0.5053, 0.7058], ["Ag", "1a", 0.3272, 0.3432, 0.3772], ["Ag", "1a", 0.5611, 0.0438, 0.179], ["Ag", "1a", 0.6992, 0.5382, 0.0567], ["Au", "1a", 0.0706, 0.8105, 0.2836], ["Au", "1a", 0.5288, 0.7635, 0.8008], ["Au", "1a", 0.6386, 0.7619, 0.5116], ["S", "1a", 0.217, 0.5103, 0.1467], ["S", "1a", 0.4834, 0.0978, 0.9329], ["S", "1a", 0.4963, 0.4418, 0.6401], ["S", "1a", 0.8347, 0.0845, 0.4076]]}}, "notes_on_the_results": {"notes": ["The crystal's relaxation moved far from the starting structure.", "Through its 3 to 4 S, each Ag shares a face with 0 to 1 Ag, edges with 2 to 3 Ag, and corners with 7 to 13 Ag (Ag–S–Ag 61 to 162°). That count leaves out Au.", "Another structure of this formula, one from the Materials Project in space group P1 too but with its atoms arranged differently, lies 7 meV per atom above the crystal.", "No moments survive from a start with parallel spins.", "The band gap is indirect, from the zone-boundary point k = (0.5, 0, −0.5) to a point near k = (0.03, 0.1, −0.1). The least direct gap lies at the zone-boundary point k = (0.5, 0, −0.5). Here k is in the reciprocal axes of the conventional cell."]}, "run_times": {"relaxation_and_ground_state": ["The learned potential PET-MAD, first guess at the structure, which DFT may not use (12 atoms): 20 s on 4 vCPUs (AMD EPYC).", "r²SCAN single point, 3 runs (12 atoms): from 20 s (50 k-points) to 29 s (40 k-points, spin-polarised) on 4 vCPUs (AMD EPYC), summing to 75 s.", "r²SCAN single point, 2 runs (12 atoms, 160 k-points): 15 to 17 s each on 16 vCPUs (AMD EPYC).", "r²SCAN relaxation, 4 runs (12 atoms): from 8 s (40 k-points, 2 steps) to 30 s (36 k-points, 13 steps) on 16 vCPUs (AMD EPYC), summing to 64 s.", "r²SCAN relaxation (12 atoms, 24 k-points, 2 steps): 19 s on 4 vCPUs (AMD EPYC).", "r²SCAN single point with band energies, 2 runs (12 atoms, 108 k-points): 15 s (bands at 38 k-points) and 36 s (bands at 266 k-points) on 16 vCPUs (AMD EPYC).", "r²SCAN+SOC single point with band energies (12 atoms, 50 k-points, bands at 12 k-points): 24 s on 16 vCPUs (AMD EPYC).", "Together these used 53 vCPU-minutes."]}}